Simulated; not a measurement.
{"formula": "Ta2NiTe6", "space_group": "C2/m", "property": "relaxed structure and formation energy", "method": {"name": "r²SCAN+rVV10", "program": "dft", "known_error": "On layered crystals in our tests, it missed measured formation enthalpies by 0.08 eV per atom and volumes by 1.9% on average. Its competing phases and elements may have used any of our builds. Put on one zero, their energies agreed within 0.13 meV per atom in nine of ten, but about one magnetic run in fifty ended in another state."}, "notes": ["A learned potential took the relaxation's first steps, and DFT finished it. No distortion of lower symmetry was looked for, except any that an order of spins or orbitals brings, so the crystal may be unstable against one.", "The values with spin–orbit coupling rest on a further run, with no atom moved. All the others leave it out.", "The hull is built from a list of measured and predicted phases of these elements, in the same method. Most of those were relaxed by a learned potential and then loosely by DFT, which in a few left the potential's cell as it was.", "In our tests the cohesive energies of 22 transition metals missed by 0.4 eV per atom on average, and a compound carries its elements' errors in proportion.", "The states at the Fermi level are averaged over about 0.1 eV.", "A label such as Te1 counts that element's sites, in the structure's order.", "The formation energy is relative to ferromagnetic fcc Ni, bcc Ta and trigonal Te.", "Our list of phases has no other structure of this formula, so none was compared."], "structure": {"cell": {"a": 13.708, "b": 3.609, "c": 11.201, "beta": 118.3}, "sites": [["Ni", "2a", 0, 0, 0], ["Ta", "4i", 0.3275, 0, 0.7164], ["Te", "4i", -0.0017, 0, 0.2237], ["Te", "4i", 0.2068, 0, 0.1168], ["Te", "4i", 0.3386, 0, 0.4609]], "relaxed_in": "r²SCAN+rVV10", "before_relaxation": {"source": "a guess, made by putting other elements into a structure that a learned potential had relaxed, and scaling its cell", "space_group": "C2/m", "cell": {"a": 14.946, "b": 3.619, "c": 11.386, "beta": 122.32}, "sites": [["Ni", "2a", 0, 0, 0], ["Ta", "4i", 0.3223, 0, 0.7102], ["Te", "4i", 0.0199, 0, 0.2255], ["Te", "4i", 0.1913, 0, 0.1199], ["Te", "4i", 0.3292, 0, 0.4637]]}}, "values": {"formation_energy_eV_per_atom": -0.319, "energy_above_hull_meV_per_atom": 57, "cohesive_energy_eV_per_atom": 4.39, "band_gap_eV": 0.0, "states_at_fermi_level_per_eV_per_atom": 0.28, "unenhanced_sommerfeld_coefficient_mJ_per_K2_per_mol_of_atoms": 0.67, "density_g_per_cm3": 8.07, "volume_Å3_per_atom": 27.11, "magnetic_order": "none", "formation_energy_with_spin_orbit_eV_per_atom": -0.314, "band_gap_with_spin_orbit_eV": 0.0, "states_at_fermi_level_with_spin_orbit_per_eV_per_atom": 0.29, "dimensions_of_bonding": 2, "is_polar": false, "nearest_neighbours_Å": {"Ni–Te": 2.5, "Ta–Te": 2.79}, "neighbours": {"Ni": "4 Te (2 at 2.50 and 2 at 2.52 Å) [NiTe₄ square]", "Ta": "7 Te at 2.79 to 2.94 Å, 2 Ni at 3.44 Å and 2 Ta at 3.61 Å", "Te1": "1 Ni at 2.52 Å and 2 Ta at 2.81 Å", "Te2": "1 Ni at 2.50 Å, 2 Ta at 2.79 Å and 1 Te at 3.39 Å", "Te3": "3 Ta (2 at 2.85 and 1 at 2.94 Å) and 3 Te (1 at 3.39 and 2 at 3.46 Å)"}, "shortest_distances_of_other_pairs_Å": {"Ni–Ni": 3.61}, "lowest_mixture_of_other_formulas": [{"formula": "Ta2NiTe5", "space_group": "Cmcm", "share_of_atoms": 0.444, "formation_energy_eV_per_atom": -0.403, "structure_is_by_analogy": true}, {"formula": "TaNiTe5", "space_group": "Cmcm", "share_of_atoms": 0.389, "formation_energy_eV_per_atom": -0.324, "structure_is_from": "the Materials Project"}, {"formula": "TaTe2", "space_group": "C2/m", "share_of_atoms": 0.167, "formation_energy_eV_per_atom": -0.428, "structure_is_from": "the Materials Project"}], "energy_above_that_mixture_meV_per_atom": 57}, "notes_on_the_results": {"notes": ["Through its 4 Te, Ni shares edges with 4 Ta. Through its 7 Te, Ta shares faces with 2 Ta, and edges with 2 Ni and 2 Ta.", "The strongest bonds, judged by their lengths, form layers, and the shortest contact between those is Te–Te at 3.80 Å.", "No lower state came from starting with parallel or opposed spins.", "It has no gap, as the valence and conduction bands overlap, by at least 0.52 eV.", "With spin–orbit coupling it has no gap, as the valence and conduction bands overlap by at least 0.50 eV. Without it there is none, as they overlap by at least 0.52 eV. The two overlaps come from different k-points, so a change in them needn't all be the coupling's."]}, "run_times": {"relaxation_and_ground_state": ["The learned potential PET-OMat, first guess at the structure, which DFT may not use (9 atoms): 11 s on 4 vCPUs (AMD EPYC).", "r²SCAN+rVV10 single point, 3 runs (9 atoms): from 9 s (144 k-points, light settings) to 19 s (40 k-points, spin-polarised) on 4 vCPUs (AMD EPYC), summing to 38 s.", "r²SCAN+rVV10 single point, 5 runs (spin-polarised, light settings): from 9 s (9 atoms, 144 k-points) to 23 s (18 atoms, 80 k-points) on 16 vCPUs (AMD EPYC), summing to 79 s.", "r²SCAN+rVV10 relaxation, 3 runs (9 atoms): from 17 s (144 k-points, 9 steps) to 26 s (400 k-points, 6 steps) on 16 vCPUs (AMD EPYC), summing to 60 s.", "r²SCAN+rVV10 single point with band energies, 3 runs (9 atoms, 225 k-points): from 9 s (bands at 20 k-points) to 17 s (bands at 239 k-points) on 16 vCPUs (AMD EPYC), summing to 35 s.", "r²SCAN+rVV10 single point with density of states (9 atoms, 108 k-points, 864-point k-mesh for the density of states): 15 s on 16 vCPUs (AMD EPYC).", "r²SCAN+rVV10+SOC single point with density of states (9 atoms, 108 k-points, 864-point k-mesh for the density of states): 49 s on 16 vCPUs (AMD EPYC).", "r²SCAN+rVV10+SOC single point with band energies (9 atoms, 108 k-points, bands at 10 k-points): 18 s on 16 vCPUs (AMD EPYC).", "Together these used 72 vCPU-minutes."]}}